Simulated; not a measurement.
{"formula": "CsRhP2S7", "space_group": "C2", "property": "electric field gradients and quadrupole couplings", "method": {"name": "r²SCAN+rVV10", "program": "dft", "known_error": "In our tests on 74 crystals, 83 quadrupole couplings of various elements lay typically 10% from the measured ones, and within 25% four times in five, though small ones can be far off."}, "notes": ["The gradients are for atoms at rest. Vzz is the tensor's principal value of largest size. A coupling is the size of eQVzz/h, for the isotope's tabulated quadrupole moment Q (Stone, IAEA, INDC(NDS)-0833, 2021). A site's number counts its element's sites in the structure's order.", "The remaining notes are on the crystal's structure and ground state.", "The gap in r²SCAN+rVV10 is typically 20 to 30% too narrow, by our tests."], "caution": "Some of these results are doubtful; see the notes after them.", "values": {"sites": {"Cs": {"Vzz_1e21_V_per_m2": 7.54, "asymmetry": 0.59, "isotope": "133Cs", "quadrupole_coupling_size_MHz": 0.625, "highest_NQR_line_MHz": 0.129}, "Rh": {"Vzz_1e21_V_per_m2": 2.41, "asymmetry": 0.18}, "P": {"Vzz_1e21_V_per_m2": 2.88, "asymmetry": 0.79}, "S1": {"Vzz_1e21_V_per_m2": -19.2, "asymmetry": 0.76, "Vzz_axis": "at 88° to its shortest bond (to P)", "isotope": "33S", "quadrupole_coupling_size_MHz": 32.2, "highest_NQR_line_MHz": 17.6}, "S2": {"Vzz_1e21_V_per_m2": 17.3, "asymmetry": 0.84, "Vzz_axis": "towards a neighbouring P", "isotope": "33S", "quadrupole_coupling_size_MHz": 29.0, "highest_NQR_line_MHz": 16.1}, "S3": {"Vzz_1e21_V_per_m2": -16.3, "asymmetry": 0.96, "Vzz_axis": "at 89° to its shortest bond (to P)", "isotope": "33S", "quadrupole_coupling_size_MHz": 27.4, "highest_NQR_line_MHz": 15.6}, "S4": {"Vzz_1e21_V_per_m2": -17.9, "asymmetry": 0.84, "Vzz_axis": "at 88° to its shortest bond (to P)", "isotope": "33S", "quadrupole_coupling_size_MHz": 30.1, "highest_NQR_line_MHz": 16.7}}}, "structure": {"cell": {"a": 8.696, "b": 9.481, "c": 6.676, "beta": 96.83}, "sites": [["Cs", "2a", 0, 0, 0], ["Rh", "2b", 0, 0.5868, 0.5], ["P", "4c", 0.2013, 0.2435, 0.5741], ["S", "2b", 0, 0.1145, 0.5], ["S", "4c", 0.1458, 0.4209, 0.7137], ["S", "4c", 0.1629, 0.6145, 0.2368], ["S", "4c", 0.173, 0.76, 0.6631]], "relaxed_in": "r²SCAN+rVV10", "starting_structure": "a calculated one from the Open Quantum Materials Database"}, "ground_state": {"method": "r²SCAN+rVV10", "program": "dft", "energy_above_hull_meV_per_atom": 7, "magnetic_order": "none"}, "notes_on_the_results": {"notes": ["By Löwdin's projections, S1's p orbital along the axis of Vzz holds 1.77 electrons, and the two across it 1.29 each on average; S2's p orbital along the axis of Vzz holds 1.16 electrons, and the two across it 1.67 each on average; S4's p orbital along the axis of Vzz holds 1.79 electrons, and the two across it 1.33 each on average. These counts move charge from anions to cations, so they compare only between sites with like neighbours, and to about 0.03 electron. In our tests such counts followed large changes of a gradient, but not always those of about 10%.", "Where the asymmetry is near 1, Vzz's sign and axis say little."]}, "run_times": {"this_property": ["r²SCAN+rVV10 single point with electric field gradients (11 atoms, 150 k-points): 11 s on 16 vCPUs (Intel Xeon).", "r²SCAN+rVV10 single point (11 atoms, 150 k-points): 17 s on 16 vCPUs (Intel Xeon).", "Together these used 7.5 vCPU-minutes."]}}